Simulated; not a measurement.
{"formula": "Li3N", "space_group": "P6/mmm", "property": "Seebeck coefficient against doping and temperature", "of": {"carriers": "holes"}, "method": {"name": "Boltzmann equation at a constant relaxation time, on HSE06's bands with spin–orbit coupling, as our own script fitted them to its levels and r²SCAN's", "program": "The DFT code and BoltzTraP2 26.3.1", "known_error": "In our only tests with gaps over 1 eV in r²SCAN, on three oxides and TiCoSb, whose gaps reach 2.2 eV, it fell short of all 14 measured coefficients, typically by a third."}, "notes": ["BoltzTraP2 interpolated the bands from 151 k-points that symmetry leaves distinct, and misses further points near the edges by about 1 meV.", "Each mass is that of one parabolic band with as many holes and the same conductivity or Seebeck coefficient.", "The values without an axis are for grains of all orientations side by side.", "While one sign of carrier conducts, the coefficient depends on how the relaxation time changes with energy, and not on its length. The second set of values has scattering in proportion to the density of states, which in doped crystals missed measurements by more, nearly always falling short, and sometimes had the wrong sign.", "Doping only moves the Fermi level in the static crystal's bands, which is crude at 10²¹ per cm³. Phonon drag and polarons are left out, and whether the crystal can be so doped or so heated isn't calculated.", "The remaining notes are on the crystal's structure and ground state.", "The gap in r²SCAN is typically 20 to 30% too narrow, by our tests."], "caution": "Some of these results are doubtful; see the notes after them.", "structure": {"cell": {"a": 3.61, "c": 3.856}, "sites": [["Li", "1a", 0, 0, 0], ["Li", "2d", "1/3", "2/3", 0.5], ["N", "1b", 0, 0, 0.5]], "relaxed_in": "r²SCAN", "starting_structure": "a measured one from the Crystallography Open Database"}, "values": {"net_doping_per_cm3": [1e+18, 1e+19, 1e+20, 1e+21], "seebeck_coefficient_microvolt_per_K": {"300 K": [618, 421, 230, 82], "600 K": [716, 518, 323, 147], "900 K": [776, 578, 381, 196]}, "seebeck_coefficient_with_scattering_by_density_of_states_microvolt_per_K": {"300 K": [554, 358, 176, 47], "600 K": [654, 456, 263, 97], "900 K": [710, 512, 316, 136]}, "seebeck_coefficient_by_axis_microvolt_per_K": {"a": {"300 K": [619, 422, 231, 83], "600 K": [718, 520, 324, 149], "900 K": [778, 580, 383, 198]}, "c": {"300 K": [609, 411, 220, 69], "600 K": [696, 498, 302, 123], "900 K": [750, 551, 354, 170]}}, "conductivity_over_relaxation_time_1e18_per_ohm_m_s": {"300 K": [0.02, 0.2, 2.0, 20], "600 K": [0.02, 0.2, 2.0, 19], "900 K": [0.019, 0.19, 1.9, 18]}, "conductivity_over_relaxation_time_by_axis_1e18_per_ohm_m_s": {"a": {"300 K": [0.028, 0.28, 2.8, 27], "600 K": [0.027, 0.27, 2.7, 27], "900 K": [0.026, 0.26, 2.6, 26]}, "c": {"300 K": [0.0057, 0.057, 0.56, 4.8], "600 K": [0.0049, 0.049, 0.48, 4.2], "900 K": [0.0042, 0.042, 0.42, 3.7]}}, "fermi_level_below_the_valence_band_top_eV": {"300 K": [-0.12, -0.06, 0.01, 0.13], "600 K": [-0.29, -0.17, -0.05, 0.11], "900 K": [-0.49, -0.32, -0.13, 0.08]}, "conductivity_mass_in_electron_masses": {"300 K": [1.4, 1.4, 1.4, 1.4], "600 K": [1.4, 1.4, 1.4, 1.5], "900 K": [1.5, 1.5, 1.5, 1.5]}, "seebeck_mass_in_electron_masses": {"300 K": [2.6, 2.6, 2.7, 2.9], "600 K": [2.8, 2.8, 2.8, 3.0], "900 K": [3.0, 3.0, 3.0, 3.1]}, "highest_power_factor_over_relaxation_time_1e10_W_per_m_K2_s": {"300 K": 14, "600 K": 41, "900 K": 70}, "doping_at_that_power_factor_per_cm3": {"300 K": 5e+20, "600 K": 1e+21, "900 K": 1e+21}, "seebeck_coefficient_at_that_power_factor_microvolt_per_K": {"300 K": 117, "600 K": 147, "900 K": 196}, "gap_of_these_bands_eV": 2.0}, "ground_state": {"method": "r²SCAN", "program": "dft", "energy_above_hull_meV_per_atom": 0, "magnetic_order": "none"}, "notes_on_the_results": {"notes": ["The bands are r²SCAN's, corrected by a fit to HSE06's own levels at 76 k-points. Near the edges the fit misses a point that is left out of it by about 1 meV, on average.", "The bands have a gap of 2.00 eV, against a gap of 1.48 eV in r²SCAN with spin–orbit coupling.", "Within 0.3 eV of their top, the valence bands have maxima at A (one valley, shared by 2 bands). Valleys with a barrier of under 15 meV between them count as one.", "The highest power factor is sought among the dopings of 10¹⁷ to 10²¹ per cm³ that give the coefficient the carriers' own sign, and leave the Fermi level within 0.5 eV of the gap. At 600 and 900 K it is still rising at one of those limits."]}, "run_times": {"this_property": ["r²SCAN+SOC single point with band energies, 5 runs (4 atoms, 294 k-points): from 6 s (bands at 18 k-points) to 8 s (bands at 84 k-points) on 4 vCPUs (AMD EPYC), summing to 34 s.", "Gaussian-process model of a hybrid's correction to the bands, 3 runs: 1 s each on 4 vCPUs (AMD EPYC), summing to 3 s.", "HSE06+SOC single point with band energies, 2 runs (4 atoms, 6×6×6 k-mesh, light settings): 15 s (bands at 28 k-points) and 16 s (bands at 20 k-points) on 16 vCPUs (AMD EPYC).", "BoltzTraP2, band interpolation and Boltzmann transport (4 atoms, 3 bands, 151 irreducible k-points): 6 s on 4 vCPUs (AMD EPYC).", "BoltzTraP2, band interpolation and search for valleys (4 atoms, 3 bands, 151 irreducible k-points): 4 s on 4 vCPUs (AMD EPYC).", "Together these used 11 vCPU-minutes."]}}